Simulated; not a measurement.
{"formula": "Y3CuGeSe7", "space_group": "P6_3", "property": "electric field gradients and quadrupole couplings", "method": {"name": "r²SCAN", "program": "dft", "known_error": "In our tests on 74 crystals, 83 quadrupole couplings of various elements lay typically 10% from the measured ones, and within 25% four times in five, though small ones can be far off."}, "notes": ["The gradients are for atoms at rest. Vzz is the tensor's principal value of largest size. A coupling is the size of eQVzz/h, for the isotope's tabulated quadrupole moment Q (Stone, IAEA, INDC(NDS)-0833, 2021). A site's number counts its element's sites in the structure's order.", "The remaining notes are on the crystal's structure and ground state.", "r²SCAN puts Cu's and Ag's filled d levels too high, so such a compound's gap is typically 0.6 to 1.1 eV too narrow, and can close."], "structure": {"cell": {"a": 10.267, "c": 6.18}, "sites": [["Y", "6c", 0.1406, 0.3573, 0], ["Cu", "2a", 0, 0, 0.4282], ["Ge", "2b", "1/3", "2/3", 0.5832], ["Se", "2b", "1/3", "2/3", 0.2038], ["Se", "6c", 0.0938, 0.5724, 0.7456], ["Se", "6c", 0.1064, 0.2615, 0.4491]], "relaxed_in": "r²SCAN", "starting_structure": "a calculated one from the Materials Project"}, "values": {"sites": {"Y": {"Vzz_1e21_V_per_m2": -5.06, "asymmetry": 0.62}, "Cu": {"Vzz_1e21_V_per_m2": 7.95, "asymmetry": 0.0, "Vzz_axis": "along c", "isotope": "63Cu", "quadrupole_coupling_size_MHz": 42.3, "highest_NQR_line_MHz": 21.2}, "Ge": {"Vzz_1e21_V_per_m2": -1.2, "asymmetry": 0.0, "isotope": "73Ge", "quadrupole_coupling_size_MHz": 5.69, "highest_NQR_line_MHz": 0.948}, "Se1": {"Vzz_1e21_V_per_m2": 32.2, "asymmetry": 0.0}, "Se2": {"Vzz_1e21_V_per_m2": 30.4, "asymmetry": 0.1}, "Se3": {"Vzz_1e21_V_per_m2": 5.45, "asymmetry": 0.64}}}, "ground_state": {"method": "r²SCAN", "program": "dft", "energy_above_hull_meV_per_atom": 9, "magnetic_order": "none"}, "notes_on_the_results": {"notes": ["By Löwdin's projections, Cu's d orbitals hold 9.78 electrons, and dxy + dx²−y² − (dxz + dyz)/2 − dz² is −0.09, with z along the axis of Vzz. These counts move charge from anions to cations, so they compare only between sites with like neighbours, and to about 0.03 electron. A positive imbalance makes Vzz more positive, but uneven p orbitals, which aren't counted, often outweigh it."]}, "run_times": {"this_property": ["r²SCAN single point with electric field gradients (24 atoms, 96 k-points): 16 s on 16 vCPUs (AMD EPYC).", "r²SCAN single point (24 atoms, 96 k-points): 36 s on 16 vCPUs (AMD EPYC).", "Together these used 14 vCPU-minutes."]}}